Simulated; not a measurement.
{"formula": "BiCu3O2(SeO3)2Cl", "space_group": "Pmmn", "property": "the electronic and static permittivities, Born charges and optical vibrations at Γ", "method": {"name": "the dielectric response, starting from the crystal as relaxed in B3LYP", "program": "our DFT code", "as_run": ["Our DFT code calculated the response to a field and the vibrations at Γ by perturbation theory in B3LYP, for the relaxed crystal, in its magnetic order. The force constants come from a coarser k-mesh than usual, on which soft polar vibrations come out too soft."], "in_general": "Perturbation theory gives the electronic permittivity and, except in most magnets, the Born charges. Where it can't take the ground state's functional, another stands in. Harmonic vibrations give the ions' part. Against measurements, r²SCAN's electronic permittivity was typically 5% off (HSE06's 2%), at worst 31% high or 66% low, and the top frequency 3%. Across 120 crystals, r²SCAN's static permittivity was typically 4% off below 20, and 21% above. Our DFT code gives the electrons' response and force constants. A repeat uses VASP. Our own scripts take slopes where runs give only forces or Berry phases, impose symmetry and sum rules, find the modes, and apply Gonze and Lee's formulas."}, "notes": ["Our DFT code calculated the response to a field and the vibrations at Γ by perturbation theory in B3LYP, for the relaxed crystal, in its magnetic order. The force constants come from a coarser k-mesh than usual, on which soft polar vibrations come out too soft."], "caution": "Some of these results are doubtful; see the notes after them.", "values": {"electronic_permittivity": null, "static_permittivity": null, "refractive_index": null, "birefringence": null, "lowest_optical_vibration_at_Γ_in_cm⁻¹": null, "highest_vibration_at_Γ_without_the_longitudinal_shift_in_cm⁻¹": null, "highest_vibration_at_Γ_with_the_longitudinal_shift_in_cm⁻¹": null}, "structure": {"origin_choice": 2, "cell": {"a": 6.443, "b": 9.772, "c": 7.443}, "sites": [["Bi", "2a", 0.25, 0.25, 0.2351], ["Cu", "2a", 0.25, 0.25, 0.795], ["Cu", "4c", 0, 0, 0], ["Se", "4e", 0.25, 0.5563, 0.6195], ["Cl", "2b", 0.25, 0.75, 0.1542], ["O", "4e", 0.25, 0.114, 0.9916], ["O", "4e", 0.25, 0.1154, 0.5971], ["O", "8g", 0.0426, 0.584, 0.7604]], "relaxed_in": "B3LYP", "starting_structure": "a measured one from the Crystallography Open Database"}, "notes_on_the_results": {"notes": ["This tool's values are printed only as calculated, and are too unsure to count as results. It has a soft vibration that may be polar, which may need a finer k-mesh than is used for a cell of this size.", "Electronic permittivity ε∞, with the ions held: 4.08 along a, 4.06 along b and 3.59 along c, with a mean of 3.91. Well below the gap and above the vibrations, the mean gives a refractive index of 1.977, and the birefringence is 0.125. Light that passes straight through the layers has indices of 2.015 and 2.019, which differ by 0.004.", "Born charges in e, as means over directions, with their range over an element's sites: Bi +4.65, Cu +1.90 to +1.93, Se +2.84, Cl −1.42, O −1.88 to −1.72.", "The static permittivity is too unsure to count as a result. A polar vibration, at 35i cm⁻¹, is too near zero to tell whether the crystal would distort, since for such a vibration a real frequency under 60 cm⁻¹ can't be told from an imaginary one. From the electrons and the real vibrations alone, the static permittivity would be 12.3 along a, 9.97 along b and 7.41 along c, with a mean of 9.88.", "Optical vibrations at Γ, without the longitudinal shift, run from 35i to 848 cm⁻¹, and number 87. Other imaginary ones lie at 24i cm⁻¹. The lowest one's kinetic energy is 76% Cl and 24% Cu, and the highest one's 88% O and 12% Se. With the field that a long polar wave brings, the highest frequency in any direction is 848 cm⁻¹.", "By site, the lowest vibration's kinetic energy is 76% Cl, 13% Cu2 and 11% Cu1."], "on_the_method": {"caveats": ["This tool's values are printed only as calculated, and are too unsure to count as results. It has a soft vibration that may be polar, which may need a finer k-mesh than is used for a cell of this size.", "Other imaginary ones lie at 24i cm⁻¹.", "The static permittivity is too unsure to count as a result. A polar vibration, at 35i cm⁻¹, is too near zero to tell whether the crystal would distort, since for such a vibration a real frequency under 60 cm⁻¹ can't be told from an imaginary one."]}}, "run_times": {"this_calculation": ["Our DFT code, B3LYP DFPT Γ-point phonons with their ground state (30 atoms, 8 k-points, spin-polarised): 56 min on 32 vCPUs (AMD EPYC).", "Our DFT code, B3LYP single point (30 atoms, 24 k-points, spin-polarised): 2.0 min on 16 vCPUs (AMD EPYC).", "Our DFT code, B3LYP DFPT permittivity and Born charges with their ground state (30 atoms, 24 k-points, spin-polarised): 36 min on 32 vCPUs (AMD EPYC).", "Together these used 50 vCPU-hours."]}}